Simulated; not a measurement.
{"formula": "MgNiIrIn", "space_group": "F-43m", "property": "magnetic ground state among collinear orders", "method": {"name": "r²SCAN", "program": "dft", "known_error": "On metals of V to Ni other than oxides and halides in our tests, it told rightly whether a magnet has a net moment or is an antiferromagnet in 82 of 96, made strong magnets' net moments 14% too large on average, and gave moments to 13 of 22 that have no magnetic order. Its competing phases and elements may have used any of our builds. Put on one zero, their energies agreed within 0.13 meV per atom in nine of ten, but about one magnetic run in fifty ended in another state."}, "notes": ["The moments are spins alone, and a site's is that within a sphere whose radius is about 0.4 of its atom's shortest bond.", "The values with spin–orbit coupling rest on a further run, with no atom moved and the spins started along c. All the others leave it out.", "Plain r²SCAN's moments in the antiferromagnetic metals that we tested were about right where the measured ones are large, but 1 to 2 μB too high where those are about 2 μB or less. Plain r²SCAN also gives moments, small or large, to many metals that have no magnetic order."], "caution": "Some of these results are doubtful; see the notes after them.", "values": {"magnetic_order": "antiferromagnetic", "kind_of_order_is_decided_in_this_method": false, "net_moment_μB_per_formula_unit": 0.0, "site_moments_μB": {"Ni": [0.52, -0.52], "Ir": [0.04, -0.04]}, "with_spin_orbit": {"sizes_of_spin_moments_μB": {"Ni": 0.47}}, "without_it_on_the_same_k_points": {"sizes_of_spin_moments_μB": {"Ni": 0.49}}, "list_of_orders": [{"order": "the ground state's order (spins opposed in 2/3 of the Ni–Ni pairs at 4.42 Å and none at 6.25 Å)", "energy_meV_per_magnetic_atom": -6.4}, {"order": "parallel spins (0.4 μB on Ni)", "energy_meV_per_magnetic_atom": 0}, {"order": "spins opposed in 2/3 of the Ni–Ni pairs at 4.42 Å and 1/3 at 6.25 Å (0.4 μB on Ni)", "energy_meV_per_magnetic_atom": 12.0}, {"order": "no moments", "energy_meV_per_magnetic_atom": 24}]}, "structure": {"cell": {"a": 6.25}, "sites": [["Mg", "4a", 0, 0, 0], ["Ni", "4c", 0.25, 0.25, 0.25], ["Ir", "4d", 0.75, 0.75, 0.75], ["In", "4b", 0.5, 0.5, 0.5]], "relaxed_in": "r²SCAN", "starting_structure": "a calculated one from the Alexandria database"}, "ground_state": {"method": "r²SCAN", "program": "dft", "energy_above_hull_meV_per_atom": 51}, "notes_on_the_results": {"notes": ["By their coarse meshes of k-points, the list's energies can be several meV off.", "The magnetic order is undecided, since the lowest states are too close to rank with confidence. One of them has a net moment of 0.4 μB per formula unit, and the values are for another. Spins are opposed in 2/3 of the Ni–Ni pairs at 4.42 Å and in none at 6.25 Å. The spins form alternating (100) layers, 3.1 Å apart.", "This is the lowest state found from six collinear starts. The list's distances and energies, per Ni, are from rougher runs with fewer k-points, on the structure relaxed from parallel spins. With the two compared states relaxed and with the full k-points, this state lies 2.4 meV per Ni below parallel spins.", "In its magnetic order, a distortion strains the crystal by up to 0.6%, which is averaged out in the structure that is given."]}}